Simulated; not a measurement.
{"material": "amorphous Y₇₂Al₁₅Hf₁₃ oxide", "nominal_atomic_percent": {"Al": 5.85, "Hf": 5.07, "O": 61.01, "Y": 28.07}, "how_its_cells_were_made": "The learned potential PET-MAD-S 1.6 cooled 6 melts of about 100 atoms (starting temperature 3600 to 4200 K) at 78 to 270 K/ps, with its pressure corrected to DFT's, to 45% of their starting temperature, and then to 300 K in a few ps. VASP, in r²SCAN+rVV10 without spin, then relaxed each glass's atoms and volume at 0 K. Springs kept the hot anions from pairing. So fast a quench leaves more disorder than a real glass has, and the composition may really crystallise or unmix.", "cell": "Number 4 of 6. One cell's values scatter about the glass's.", "atoms_in_the_cell": {"Al": 6, "Hf": 5, "O": 61, "Y": 28}, "structure": {"method": "A learned potential's quench, last relaxed in r²SCAN+rVV10 by our DFT code.", "cubic_cell_side_angstrom": 11.047, "positions_angstrom": {"Al": [[7.47, 1.41, 4.39], [5.72, 8.96, 0.55], [3.97, 8.25, 4.77], [5.86, 1.52, 8.83], [1.88, 7.04, 10.48], [9.14, 2.4, 2.59]], "Hf": [[6.72, 7.35, 7.06], [4.19, 8.23, 8.43], [0.89, 4.93, 2.03], [8.92, 5.64, 1.67], [8.63, 3.36, 10.45]], "O": [[4.71, 6.95, 3.73], [2.97, 1.22, 4.93], [5.17, 8.07, 10.18], [10.72, 6.45, 5.36], [8.14, 4.91, 9.21], [10.24, 2.28, 9.71], [8.4, 0.4, 5.48], [1.87, 5.45, 0.19], [7.8, 5.84, 3.35], [9.03, 3.26, 6.51], [1.07, 0.55, 7.79], [5.85, 1.29, 4.99], [2.47, 7.21, 5.33], [8.3, 7.7, 8.34], [1.27, 3.03, 1.18], [0.03, 9.35, 5.16], [7.81, 5.86, 6.2], [7.25, 0.6, 8.09], [0.13, 7.75, 7.87], [7.09, 2.28, 9.96], [0.38, 9.66, 2.23], [4.82, 10.08, 1.56], [4.03, 4.37, 2.41], [2.17, 6.34, 2.75], [1.44, 4.12, 3.86], [5.42, 3.13, 8.02], [2.78, 6.73, 8.89], [0.25, 5.04, 8.46], [8.0, 3.0, 3.88], [1.6, 10.96, 10.67], [9.87, 10.26, 10.55], [2.99, 4.47, 6.7], [7.47, 4.47, 0.89], [6.08, 7.44, 1.42], [4.76, 5.02, 10.85], [5.28, 4.1, 4.99], [0.3, 7.8, 10.47], [4.85, 1.1, 10.32], [9.97, 4.07, 2.71], [8.78, 2.04, 0.92], [5.73, 6.03, 8.29], [2.81, 1.02, 2.13], [7.14, 9.9, 0.11], [10.53, 1.3, 2.61], [0.16, 1.0, 5.17], [2.77, 9.44, 3.95], [2.84, 8.04, 0.47], [10.16, 4.75, 0.13], [4.61, 0.74, 7.55], [8.75, 8.83, 2.91], [5.33, 9.53, 4.51], [7.55, 8.58, 5.68], [9.72, 10.13, 7.73], [5.47, 2.07, 2.13], [4.69, 7.81, 6.47], [8.6, 7.01, 0.18], [2.83, 2.91, 9.67], [10.66, 6.63, 2.21], [6.1, 9.13, 8.05], [2.77, 9.56, 8.3], [7.92, 0.68, 2.87]], "Y": [[9.87, 8.64, 1.04], [3.97, 4.67, 8.81], [9.89, 6.43, 9.36], [0.45, 9.67, 9.01], [6.34, 10.55, 6.33], [9.93, 1.23, 7.02], [6.83, 7.97, 3.54], [0.84, 3.75, 10.02], [2.97, 0.71, 9.08], [1.38, 2.02, 3.52], [3.7, 2.76, 0.85], [6.57, 6.19, 10.44], [3.99, 6.42, 1.49], [4.49, 0.28, 3.44], [9.69, 8.25, 6.4], [6.73, 0.92, 0.79], [3.35, 5.25, 4.48], [9.79, 10.6, 3.8], [7.26, 4.14, 7.39], [6.14, 4.07, 3.01], [1.7, 10.69, 5.85], [2.46, 9.95, 1.43], [0.9, 7.82, 3.8], [8.01, 9.87, 9.14], [10.83, 0.95, 0.42], [1.34, 6.15, 6.96], [9.3, 4.81, 4.9], [4.28, 2.54, 6.15]]}}, "density": {"method": "The volume that VASP's r²SCAN+rVV10 gave after the learned potential's quench.", "known_error": "It was 4% from the measured density (root mean square) in 45 oxide glasses and dense films.", "g_per_cm3": 5.57}, "thermal_conductivity": {"method": "Calculated by the harmonic theory of Allen and Feldman, in r²SCAN+rVV10 without spin, by our plane-wave PAW DFT code. That relaxed the cell's atoms again at its volume, to 0.003 eV/Å, and found its force constants by perturbation theory, at 500 eV and Γ. They were interpolated to 4×4×4 wavevectors, with the long-ranged forces of the Born charges. A mode's diffusivity sums its couplings to the others by the heat flux, and we gave that sum's delta function a Gaussian's standard deviation of 1.1 meV, which is four spacings of the lower half of the modes. The modes have Bose–Einstein statistics, and the structure is frozen at every temperature. Anharmonicity, the long free paths of sound waves, any electrons' heat and a film's interfaces are left out.", "known_error": "It usually reads low, and it failed its check on films. For about 55 bulk oxide glasses at room temperature, it gave a median 0.8 of the measured value, and 0.65 to 1.1 for eight in ten. About a quarter of those were measured as diffusivities, which we multiplied by our own heat capacities. For 19 oxide and nitride films the median was 0.8 too, but that range was 0.5 to 1.6, and it predicted the changes between one laboratory's films no better than assuming none. In–Zn and In–Ga–Zn oxides read 0.45 to 0.75, and no oxide of Hf or Zr could be checked. Other temperatures are nearly unchecked, and the cold values can be much lower still, as Si₃N₄'s was at 100 K.", "at_300_k_w_per_m_k": 0.884, "along_x_y_and_z_at_300_k_w_per_m_k": [0.921, 0.819, 0.911], "by_temperature_w_per_m_k": {"100 K": 0.45, "150 K": 0.627, "200 K": 0.747, "250 K": 0.828, "300 K": 0.884, "400 K": 0.949, "500 K": 0.985, "600 K": 1.01}}, "dielectric_response": {"method": "Perturbation theory in r²SCAN+rVV10 by our DFT code, on a shifted 2×2×2 mesh, with the ions' part from the harmonic modes at Γ. One soft mode can dominate that part in a cell.", "known_error": "These weren't themselves checked against measurements. In 356 oxide cells both constants were a median 2% above those of a method in VASP, whose static constant erred by about 25% against measured oxides. That one was 1.6 to 1.8 times too high for five of nine films with much La or Zr, and only 0.4 to 0.6 of the four highest measured constants, those of Nb₂O₅, SrTa₂O₆, LaLuO₃ and a bismuth borate.", "electronic_dielectric_constant": 3.84, "static_dielectric_constant": 15.7, "mean_born_charges_e": {"Al": 2.78, "Hf": 4.57, "O": -2.36, "Y": 3.72}}, "notes_on_the_results": {"remarks": ["1 of the 6 melts showed Bragg peaks at first, and ended amorphous only when cooled again, faster."]}, "run_times": ["r²SCAN+rVV10 relaxation, perturbation theory with a field and Allen–Feldman sums in our DFT code (100 atoms): 569 s on 16 vCPUs (AMD EPYC)."]}